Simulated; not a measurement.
{"formula": "RbAsTe2", "space_group": "P1", "property": "electric field gradients and quadrupole couplings", "method": {"name": "r²SCAN+rVV10", "program": "dft", "known_error": "In our tests on 74 crystals, 83 quadrupole couplings of various elements lay typically 10% from the measured ones, and within 25% four times in five, though small ones can be far off."}, "notes": ["The gradients are for atoms at rest. Vzz is the tensor's principal value of largest size. A coupling is the size of eQVzz/h, for the isotope's tabulated quadrupole moment Q (Stone, IAEA, INDC(NDS)-0833, 2021). A site's number counts its element's sites in the structure's order.", "Spin–orbit coupling is left out, which can move the gradients at and beside Te. In our tests it moved some heavy elements' by next to nothing, and Bi's in Bi₂Se₃ by over half.", "The remaining notes are on the crystal's structure and ground state.", "Without spin–orbit coupling, a narrow gap in r²SCAN+rVV10 of a compound of Sb, Te, Hg or Tl can be too wide as well as too narrow."], "caution": "The crystal's structure or ground state is in some doubt; see the notes after the results.", "values": {"sites": {"Rb1": {"Vzz_1e21_V_per_m2": 2.81, "asymmetry": 0.27, "isotope": "87Rb", "quadrupole_coupling_size_MHz": 9.09, "highest_NQR_line_MHz": 4.6}, "Rb2": {"Vzz_1e21_V_per_m2": 2.62, "asymmetry": 0.37, "isotope": "87Rb", "quadrupole_coupling_size_MHz": 8.45, "highest_NQR_line_MHz": 4.32}, "As1": {"Vzz_1e21_V_per_m2": -12.8, "asymmetry": 0.36, "Vzz_axis": "at 22° to its shortest bond (to Te)", "isotope": "75As", "quadrupole_coupling_size_MHz": 96.6, "highest_NQR_line_MHz": 49.3}, "As2": {"Vzz_1e21_V_per_m2": -13.5, "asymmetry": 0.33, "Vzz_axis": "at 26° to its shortest bond (to Te)", "isotope": "75As", "quadrupole_coupling_size_MHz": 101, "highest_NQR_line_MHz": 51.6}, "Te1": {"Vzz_1e21_V_per_m2": -54.1, "asymmetry": 0.18}, "Te2": {"Vzz_1e21_V_per_m2": 71.8, "asymmetry": 0.02}, "Te3": {"Vzz_1e21_V_per_m2": 71.7, "asymmetry": 0.01}, "Te4": {"Vzz_1e21_V_per_m2": -54.2, "asymmetry": 0.19}}}, "structure": {"cell": {"a": 5.602, "b": 5.679, "c": 9.826, "alpha": 88.96, "beta": 72.77, "gamma": 90.28}, "sites": [["Rb", "1a", 0, 0, 0], ["Rb", "1a", 0.2231, 0.4802, 0.6339], ["As", "1a", 0.3564, 0.4863, 0.2373], ["As", "1a", 0.8676, 0.979, 0.3967], ["Te", "1a", 0.3683, 0.9434, 0.3152], ["Te", "1a", 0.5041, 0.5156, 0.9645], ["Te", "1a", 0.7187, 0.9641, 0.6696], ["Te", "1a", 0.8559, 0.4398, 0.3194]], "relaxed_in": "r²SCAN+rVV10", "starting_structure": "a calculated one from the Alexandria database"}, "ground_state": {"method": "r²SCAN+rVV10", "program": "dft", "energy_above_hull_meV_per_atom": 66, "magnetic_order": "none"}, "notes_on_the_results": {"notes": ["By Löwdin's projections, As1's p orbital along the axis of Vzz holds 1.15 electrons, and the two across it 1.00 each on average; As2's p orbital along the axis of Vzz holds 1.16 electrons, and the two across it 1.00 each on average. These counts move charge from anions to cations, so they compare only between sites with like neighbours, and to about 0.03 electron. In our tests an imbalance of under 0.2 electron followed the gradient poorly.", "The remaining notes are on the crystal's structure and ground state.", "The crystal's relaxation moved far from the starting structure."]}, "run_times": {"this_property": ["r²SCAN+rVV10 single point with electric field gradients (8 atoms, 140 k-points): 8 s on 16 vCPUs (AMD EPYC).", "r²SCAN+rVV10 single point (8 atoms, 140 k-points): 11 s on 16 vCPUs (AMD EPYC).", "Together these used 5.1 vCPU-minutes."]}}